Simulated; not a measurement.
{"formula": "InGa2PaCl8", "space_group": "P2/m", "property": "band gap", "method": {"name": "HSE06, without phonons or spin–orbit coupling, but for the values that name the coupling", "program": "dft", "known_error": "In our three tests on gaps that end in an empty f level, HSE06 without spin–orbit coupling lay 0 to 1.1 eV above the measured optical gap."}, "notes": ["The change that spin–orbit coupling makes to the gap is from HSE06 made self-consistent with it.", "Coordinates of k are in the reciprocal axes of the conventional cell.", "The remaining notes are on the crystal's structure and ground state.", "Few compounds of Pa have been made, so a missing competing phase is likelier than usual."], "caution": "The crystal's structure or ground state is in some doubt; see the notes after the results.", "values": {"band_gap_eV": 2.16, "gap_type": "direct", "valence_top_at": "zone-boundary point k = (0.5, 0, −0.5)", "conduction_bottom_at": "zone-boundary point k = (0.5, 0, −0.5)", "least_direct_gap_eV": 2.16, "band_gap_with_spin_orbit_eV": 1.97, "gap_type_with_spin_orbit": "indirect, but nearly direct", "least_direct_gap_with_spin_orbit_eV": 1.99}, "structure": {"cell": {"a": 7.221, "b": 9.172, "c": 5.897, "beta": 108.47}, "sites": [["In", "1a", 0, 0, 0], ["Ga", "2l", 0.5, 0.2104, 0.5], ["Pa", "1b", 0, 0.5, 0], ["Cl", "2m", 0.2656, 0, 0.5338], ["Cl", "2n", 0.2127, 0.5, 0.4319], ["Cl", "4o", 0.2238, 0.2938, 0.9422]], "relaxed_in": "r²SCAN+rVV10", "starting_structure": "a calculated one from the Alexandria database"}, "ground_state": {"method": "r²SCAN+rVV10", "program": "dft", "energy_above_hull_meV_per_atom": 135, "band_gap_eV": 1.2, "band_gap_with_spin_orbit_eV": 1.04, "magnetic_order": "none"}, "notes_on_the_results": {"notes": ["The valence bands are as high at a point near k = (0.3, 0, −0.2), to within 0.01 eV.", "The remaining notes are on the crystal's structure and ground state.", "The crystal's relaxation moved far from the starting structure."]}, "run_times": {"this_property": ["HSE06 single point with band energies, 2 runs (12 atoms): 84 s (12 k-points, bands at 3 k-points) and 4.9 min (40 k-points, bands at 5 k-points) on 16 vCPUs (Intel Xeon).", "HSE06+SOC single point with band energies (12 atoms, 12 k-points, bands at 3 k-points): 15 min on 16 vCPUs (Intel Xeon).", "Together these used 5.6 vCPU-hours."]}}